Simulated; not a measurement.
{"formula": "ZrSb", "space_group": "P2_13", "property": "surface energy and work function", "of": {"face": "(1 0 0)", "termination": "ZrSb, with ZrSb at 1.13 Å beneath it as cut"}, "method": {"name": "r²SCAN on a slab", "program": "dft", "known_error": "In our r²SCAN tests, work functions were 0.2 eV too low on average and up to 0.7 (37 faces of 16 crystals), and five elements' mean surface energies within 21% of measurement; compounds' are untested."}, "notes": ["The surface stress is rough: in our test on one face of a metal, it went from 0.8 to 1.9 N/m with the mesh and the thickness.", "The cut breaks 18.6 Zr–Sb (2.96 to 3.13 Å) and 12.4 Zr–Zr (3.49 Å) bonds per nm², for the two new faces together.", "The slab is bare and stoichiometric. A learned potential (PET-OMat) chose its cut and starting positions, from which r²SCAN relaxed it. A reconstruction may have been missed, and no other thickness was tried.", "The values leave out spin–orbit coupling.", "The remaining notes are on the crystal's structure and ground state.", "A real form can lie above another if it is made at high pressure or temperature. DFT can also misrank two forms, as r²SCAN puts rutile above anatase, and hcp Co above bcc."], "values": {"surface_energy_J_per_m2": 1.08, "work_function_eV": 4.06, "tensile_surface_stress_averaged_over_directions_N_per_m": 1.6, "outer_atoms_move_out_from_slab_middle_A": {"Sb": 0.28, "Zr": -0.23}}, "structure": {"cell": {"a": 5.674}, "sites": [["Zr", "4a", 0.1064, 0.1064, 0.1064], ["Sb", "4a", 0.4073, 0.4073, 0.4073]], "relaxed_in": "r²SCAN", "starting_structure": "a calculated one from the Materials Project", "slab": {"atoms": 24, "thickness_A": 17.0, "surface_cell": {"a": 5.67, "b": 5.67, "gamma": 90.0}}}, "ground_state": {"method": "r²SCAN", "program": "dft", "energy_above_hull_meV_per_atom": 9, "magnetic_order": "none"}, "notes_on_the_results": {"notes": ["The remaining notes are on the crystal's structure and ground state.", "The crystal lies 9 meV per atom above another structure of this formula, one from the Materials Project in space group Cmcm."]}, "run_times": {"this_property": ["The learned potential PET-OMat, first guess at the structure, which DFT may not use (8 atoms): 11 s on 4 vCPUs (AMD EPYC).", "The learned potential PET-OMat, screening and relaxations of candidate slabs, 3 runs (at most 112 atoms): from 36 s (1 face) to 2.7 min (8 faces) on 16 vCPUs (AMD EPYC), summing to 4.4 min.", "r²SCAN relaxation in a fixed cell, 3 runs (cell with vacuum): from 43 s (24 atoms, 35 k-points, 5 steps) to 4.8 min (64 atoms, 15 k-points, 7 steps) on 16 vCPUs (AMD EPYC), summing to 6.4 min.", "r²SCAN relaxation in a fixed cell (32 atoms, 25 k-points, cell with vacuum, 5 steps): 68 s on 4 vCPUs (AMD EPYC 9R45).", "r²SCAN single point, 5 runs: from 36 s (32 atoms, 49 k-points, cell with vacuum) to 2.8 min (64 atoms, 28 k-points, cell with vacuum) on 16 vCPUs, summing to 6.3 min.", "r²SCAN single point, 3 runs (8 atoms): from 59 s (1,200 k-points) to 1.8 min (980 k-points) on 4 vCPUs, summing to 4.4 min.", "Together these used 4.9 vCPU-hours.", "These runs were for 4 cuts of its faces together."]}}